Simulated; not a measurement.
{"formula": "TiCoSb", "space_group": "F-43m", "property": "spin–orbit splittings at the band edges", "method": {"name": "r²SCAN with spin–orbit coupling", "program": "dft", "known_error": "In our tests on 11 semiconductors with no atom heavier than tellurium, r²SCAN's split-off energies were typically 5% under the measured ones (in Carrier and Wei, arXiv:cond-mat/0403409), while its gaps are usually too narrow, and its spin splittings have had only one test against measurement (Sakano et al., arXiv:1205.3005)."}, "notes": ["The bands, and so the gap, were made self-consistent with spin–orbit coupling, with no atom moved.", "Coordinates of k are in the reciprocal axes of the conventional cell.", "The remaining notes are on the crystal's structure and ground state.", "The gap in r²SCAN is typically 20 to 30% too narrow, by our tests."], "values": {"r²SCAN_gap_without_the_coupling_eV": 1.2, "r²SCAN_gap_with_the_coupling_eV": 1.18, "valence_top_at": "Γ", "conduction_bottom_at": "near k = (1, 0.02, 0)", "valence_split_off_energy_eV": 0.055, "valence_spin_splitting_meV": 0, "conduction_spin_splitting_meV": 5, "conduction_spin_splitting_coefficient_α_eV_Å": 0.1}, "structure": {"cell": {"a": 5.853}, "sites": [["Ti", "4a", 0, 0, 0], ["Co", "4c", 0.25, 0.25, 0.25], ["Sb", "4b", 0.5, 0.5, 0.5]], "relaxed_in": "r²SCAN", "starting_structure": "a calculated one from the Materials Project"}, "ground_state": {"method": "r²SCAN", "program": "dft", "energy_above_hull_meV_per_atom": 0, "magnetic_order": "none"}, "notes_on_the_results": {"notes": ["Without the coupling, the valence edge at Γ is a threefold level. With it, the edge there is fourfold, counting spins, and a twofold level lies 55 meV lower, which is the split-off energy.", "Without the coupling, the conduction edge isn't a threefold level that lies clear of the other bands, so it gets no split-off energy.", "Spins at the valence edge: the band's two branches lie within 1 meV of each other. At Γ the level is fourfold, or nearly, so no one Rashba coefficient describes it.", "Spins at the conduction edge: the band's two branches lie 4.6 meV apart. The edge lies 0.022 Å⁻¹ from X, where time reversal makes them meet, and 1.2 meV lower than the band there. Near X they part by 2αk, with a linear coefficient α of 0.10 eV Å across [1 0 0] and next to nothing along it. The spins turn the opposite way to k as k goes round the point, in Dresselhaus's pattern. Their component along any one axis makes up at most 50% of their squared length, with each direction of k weighted by its splitting squared. The points that are equivalent to it, or nearly, have other axes, and over them all the share is 33%."]}, "run_times": {"this_property": ["r²SCAN+SOC single point with band energies (3 atoms, 6×6×6 k-mesh, with a search for the band edges): 18 s on 4 vCPUs (AMD EPYC)."]}}